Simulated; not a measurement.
{"material": "amorphous SiO₂/largely crystalline HfO₂ with an oxide layer of Pa", "family": "dipole layers between amorphous silica and largely crystalline hafnia", "design": {"dopant": "Pa", "codopant": null, "share": 50}, "added_cations_1e14_per_cm2": {"Pa": 7.26}, "method": "Learned potentials made this structure. NEP89 quenched the two films, and PET-MAD relaxed them, and then, with every mass set to 25 u, melted the middle of the stack at 5000 K, held it at 3200 K for 4.5 ps, cooled it to 1400 K in 9 ps and then to 100 K, and relaxed it. r²SCAN at 500 eV (PAW, Γ point, dipole correction) then relaxed it for up to 12 steps, towards 0.12 eV/Å. Atoms tagged 0 stayed where the potentials put them, and those tagged 2 moved as one body. The undoped stacks' and crystalline oxides' values were calculated beforehand in the DFT code, with the same PAW files. A threshold shift is the vacuum step of a blank, which is the same stack with a layer of HfO₂, less this stack's.", "check_against_measurements": "This method missed its check: for six elements, differences between mean shifts were 0.32 V off, where 0.25 was allowed and predicting no change gives 0.44. That supports a large change's direction, and not its size. The other quantities are unchecked. No measured shift was compared for Pa.", "limits": "There is no silicon channel, gate metal or fixed charge, and the layer was put at the interface by hand. The potentials have no explicit long-range electrostatics. PET-MAD's energies favour large dipoles more than r²SCAN's do, so it probably exaggerates differences between layers. The slab's free faces can set its gap. The melt's height is fixed by an assumed volume for each oxide, which the added thickness mostly repeats.", "note": "This is one small glass. Its step scatters from glass to glass by 0.6 to 1.2 V, depending on the layer, so only the mean of many is a prediction. A state's shares are as the DFT code divides it among the atoms, and another division would give other shares.", "zero_of_the_shifts": "The blank only adds HfO₂ to HfO₂, which should shift nothing, yet its vacuum step lies 0.26 ± 0.05 V from that of the stack with no layer, for an unknown cause. So the zero of these shifts is unsure by about that much, and those from the blank were mostly more negative than the measured ones.", "threshold_shift_of_all_cells_V": {"mean": -0.263, "standard_error": 0.056, "cells": 127, "mean_from_the_stack_with_no_layer": 0.001}, "r2SCAN": {"vacuum_step_hafnia_less_silica_eV": -1.248, "slab_gap_eV": 2.776, "highest_filled_state_shares": {"O": 0.95, "Si": 0.0, "Hf": 0.05, "Pa": 0.0}, "lowest_empty_state_shares": {"O": 0.11, "Si": 0.0, "Hf": 0.01, "Pa": 0.89}, "threshold_shift_V": -0.121, "largest_force_left_eV_per_angstrom": 0.8, "dopants": {"Pa": {"effective_coordination_number": 5.64, "oxygen_bond_angstrom": 2.195, "share_of_its_oxygens_on_Si": 0.36, "share_of_its_oxygens_on_Hf": 0.53}}, "Si_O_Si_bridges": 41, "oxygens_on_one_Si": 14, "O_O_bonds": 0}, "structure_from_the_learned_potentials": {"cell_angstrom": [10.5, 10.5, 30.0], "elements": "O O Si O O O O Si Si O O Si O O O Si O O Si Si Si O O Si O O O Si O O Si Si O O O O O Si Si O O O Si Si O O Si O O Si O O O O O O O O O Si O Si Si O O O O Si Si O O Si Hf O O O Hf Hf O O O Hf O Hf O Hf Hf O O Hf Hf O O O O Hf O O O O Hf Hf O Hf Hf O O O O O O O O O Hf Hf Hf Hf O O O O O Hf O O Hf O O O O Hf O O O Hf Hf O O O Hf O O O Pa O Pa O Pa O O O Pa O O O O O O O Pa Pa O O Pa O O O O O Pa O", "tags": "1000101110101100011011011111001100111011010100010001010111100101000010001122121211112122222221222112121221121122111212221221111111121222112212211111111111111111111111111111", "positions_angstrom": [[7.605, 2.32, 10.248], [0.514, 7.755, 8.115], [7.578, 5.099, 6.153], [5.448, 2.96, 7.508], [0.301, 9.757, 10.621], [6.96, 9.418, 5.936], [1.738, 5.265, 12.136], [9.314, 5.786, 11.493], [2.648, 0.565, 9.512], [1.35, 4.02, 5.569], [4.948, 9.325, 12.194], [0.034, 3.964, 6.553], [1.29, 1.438, 9.477], [1.336, 9.616, 13.114], [3.249, 5.728, 5.799], [6.077, 6.374, 8.407], [7.47, 6.648, 5.58], [9.893, 6.164, 9.992], [10.44, 0.748, 10.046], [3.808, 7.034, 6.563], [8.641, 2.614, 11.506], [9.217, 4.13, 11.586], [5.039, 7.69, 5.734], [8.996, 0.927, 13.888], [5.615, 6.852, 13.266], [7.201, 10.342, 11.056], [5.305, 1.086, 10.552], [5.049, 5.007, 10.746], [6.71, 7.757, 7.84], [0.316, 5.029, 7.745], [6.785, 0.924, 9.847], [9.314, 1.373, 16.87], [4.504, 6.445, 7.937], [2.979, 3.756, 7.64], [5.528, 4.086, 11.977], [9.082, 9.832, 13.55], [7.797, 6.16, 11.972], [4.164, 3.02, 8.464], [2.382, 6.296, 11.081], [2.145, 7.885, 11.434], [4.05, 3.232, 5.316], [1.955, 6.051, 9.536], [5.555, 2.891, 5.901], [1.624, 9.421, 11.535], [9.461, 0.794, 8.747], [3.743, 1.508, 8.873], [9.966, 0.881, 7.218], [2.764, 10.494, 11.041], [0.534, 10.145, 6.905], [2.902, 4.169, 6.049], [2.411, 9.718, 8.644], [8.04, 2.095, 17.558], [6.595, 4.036, 5.389], [6.129, 5.934, 9.945], [0.008, 2.388, 6.941], [4.614, 7.047, 15.837], [10.118, 6.721, 12.619], [3.97, 6.114, 11.216], [1.93, 7.199, 14.546], [0.559, 6.25, 8.756], [9.084, 4.483, 5.988], [5.741, 0.189, 11.858], [1.488, 8.949, 7.559], [4.411, 3.93, 9.74], [8.576, 0.774, 6.408], [6.12, 1.372, 5.726], [6.996, 5.216, 7.689], [7.029, 0.372, 6.662], [7.088, 6.14, 13.428], [2.605, 8.134, 6.673], [6.599, 0.377, 8.286], [6.583, 7.89, 6.216], [9.496, 0.363, 20.408], [5.345, 1.941, 20.703], [6.567, 5.566, 24.676], [1.648, 0.318, 22.87], [3.011, 6.994, 17.095], [2.759, 9.065, 23.151], [1.118, 7.394, 17.959], [9.424, 3.817, 22.671], [2.151, 0.377, 19.092], [3.946, 3.737, 20.486], [8.289, 5.585, 21.067], [9.766, 3.963, 20.519], [4.124, 2.068, 24.64], [6.578, 7.465, 16.117], [0.172, 0.315, 24.257], [4.178, 0.319, 22.676], [9.373, 2.068, 24.631], [2.762, 2.068, 23.16], [8.009, 5.566, 23.148], [9.372, 5.571, 24.627], [6.568, 9.061, 24.676], [2.906, 9.032, 21.021], [1.316, 2.066, 24.684], [5.423, 0.313, 24.26], [4.175, 3.815, 22.676], [2.039, 5.29, 16.509], [6.494, 8.876, 17.526], [6.894, 3.814, 22.869], [4.139, 7.44, 20.554], [5.422, 7.313, 24.254], [0.356, 4.144, 18.394], [5.422, 3.814, 24.261], [8.01, 2.065, 23.153], [8.55, 7.278, 19.037], [3.28, 5.576, 21.054], [1.645, 3.816, 22.87], [6.099, 7.039, 20.197], [3.459, 10.163, 14.689], [9.422, 7.315, 22.664], [6.895, 0.315, 22.866], [0.136, 9.142, 19.914], [2.659, 1.312, 16.72], [1.473, 2.249, 18.348], [0.17, 3.816, 24.259], [9.781, 7.351, 20.61], [2.759, 5.568, 23.154], [1.314, 5.569, 24.678], [9.426, 0.32, 22.669], [5.74, 9.181, 15.043], [4.173, 7.314, 22.67], [6.567, 2.062, 24.68], [3.812, 0.348, 20.403], [8.335, 9.009, 21.079], [8.279, 2.12, 21.004], [6.979, 8.805, 19.483], [5.692, 4.187, 19.472], [9.744, 7.361, 16.149], [6.878, 4.697, 14.159], [2.641, 2.664, 14.077], [0.17, 7.316, 24.251], [0.305, 5.679, 20.533], [1.641, 7.316, 22.859], [4.125, 9.064, 24.626], [8.009, 9.065, 23.146], [7.148, 5.616, 19.23], [3.957, 4.88, 14.268], [6.893, 7.315, 22.858], [1.316, 9.063, 24.676], [1.112, 9.45, 18.001], [9.374, 9.067, 24.621], [4.123, 5.569, 24.631], [0.694, 9.698, 15.855], [5.316, 3.177, 13.904], [2.966, 3.364, 18.819], [1.632, 0.972, 14.846], [9.987, 0.326, 18.001], [4.209, 8.246, 13.83], [8.606, 0.904, 15.475], [3.898, 6.722, 18.733], [7.763, 0.203, 19.369], [6.777, 2.183, 19.244], [3.072, 9.075, 17.253], [9.897, 1.645, 11.223], [5.245, 9.356, 20.276], [2.875, 2.068, 21.1], [4.967, 0.809, 18.471], [10.441, 4.944, 15.06], [10.459, 1.628, 13.8], [4.672, 0.134, 16.506], [10.354, 5.627, 17.102], [5.58, 1.164, 13.133], [5.328, 2.032, 15.736], [10.332, 8.157, 14.219], [7.114, 5.958, 17.268], [0.196, 2.214, 16.556], [8.102, 1.997, 12.959], [0.156, 2.081, 20.035], [7.824, 7.144, 14.496], [1.914, 4.857, 14.287], [8.381, 4.035, 19.092]]}, "structure_after_r2SCAN": {"cell_angstrom": [10.5, 10.5, 30.0], "elements": "O O Si O O O O Si Si O O Si O O O Si O O Si Si Si O O Si O O O Si O O Si Si O O O O O Si Si O O O Si Si O O Si O O Si O O O O O O O O O Si O Si Si O O O O Si Si O O Si Hf O O O Hf Hf O O O Hf O Hf O Hf Hf O O Hf Hf O O O O Hf O O O O Hf Hf O Hf Hf O O O O O O O O O Hf Hf Hf Hf O O O O O Hf O O Hf O O O O Hf O O O Hf Hf O O O Hf O O O Pa O Pa O Pa O O O Pa O O O O O O O Pa Pa O O Pa O O O O O Pa O", "tags": "1000101110101100011011011111001100111011010100010001010111100101000010001122121211112122222221222112121221121122111212221221111111121222112212211111111111111111111111111111", "positions_angstrom": [[7.711, 2.464, 10.176], [0.514, 7.755, 8.115], [7.578, 5.099, 6.153], [5.448, 2.96, 7.508], [0.303, 9.856, 10.692], [6.96, 9.418, 5.936], [1.893, 5.527, 12.389], [9.326, 5.904, 11.384], [2.642, 0.574, 9.486], [1.35, 4.02, 5.569], [5.068, 9.54, 12.094], [0.034, 3.964, 6.553], [1.297, 1.445, 9.37], [1.454, 9.59, 13.156], [3.249, 5.728, 5.799], [6.077, 6.374, 8.407], [7.47, 6.648, 5.58], [9.822, 6.224, 9.874], [10.468, 0.807, 10.018], [3.808, 7.034, 6.563], [8.747, 2.743, 11.443], [9.295, 4.263, 11.574], [5.039, 7.69, 5.734], [9.253, 1.084, 13.827], [5.783, 6.994, 13.185], [7.334, 10.529, 11.036], [5.429, 1.269, 10.486], [5.046, 5.046, 10.713], [6.71, 7.757, 7.84], [0.316, 5.029, 7.745], [6.897, 1.051, 9.786], [9.787, 1.966, 16.673], [4.504, 6.445, 7.937], [2.979, 3.756, 7.64], [5.546, 4.224, 11.998], [9.182, 9.964, 13.608], [7.823, 6.28, 11.823], [4.164, 3.02, 8.464], [2.417, 6.403, 11.122], [2.186, 7.996, 11.301], [4.05, 3.232, 5.316], [1.88, 5.986, 9.65], [5.555, 2.891, 5.901], [1.654, 9.495, 11.564], [9.461, 0.794, 8.747], [3.743, 1.508, 8.873], [9.966, 0.881, 7.218], [2.762, 10.591, 11.044], [0.534, 10.145, 6.905], [2.902, 4.169, 6.049], [2.411, 9.718, 8.644], [8.55, 2.735, 17.366], [6.595, 4.036, 5.389], [6.148, 5.935, 9.932], [0.008, 2.388, 6.941], [5.138, 7.501, 15.875], [10.146, 6.902, 12.44], [3.997, 6.183, 11.151], [2.622, 7.369, 14.633], [0.559, 6.25, 8.756], [9.084, 4.483, 5.988], [5.869, 0.398, 11.802], [1.488, 8.949, 7.559], [4.411, 3.932, 9.749], [8.576, 0.774, 6.408], [6.12, 1.372, 5.726], [6.996, 5.216, 7.689], [7.029, 0.372, 6.662], [7.222, 6.263, 13.32], [2.605, 8.134, 6.673], [6.599, 0.377, 8.286], [6.583, 7.89, 6.216], [9.987, 0.951, 20.246], [5.811, 2.537, 20.507], [7.074, 6.145, 24.517], [2.155, 0.897, 22.711], [3.466, 7.384, 16.966], [3.266, 9.644, 22.993], [1.468, 7.965, 17.619], [9.932, 4.396, 22.513], [2.585, 0.932, 19.012], [4.37, 4.31, 20.307], [8.796, 6.178, 20.908], [10.164, 4.43, 20.298], [4.632, 2.647, 24.482], [7.17, 8.004, 16.05], [0.68, 0.894, 24.099], [4.685, 0.898, 22.517], [9.88, 2.647, 24.473], [3.269, 2.647, 23.002], [8.516, 6.145, 22.99], [9.879, 6.15, 24.469], [7.075, 9.64, 24.518], [3.341, 9.6, 20.863], [1.823, 2.645, 24.526], [5.93, 0.892, 24.102], [4.682, 4.394, 22.518], [2.272, 5.685, 16.662], [6.809, 9.454, 17.417], [7.401, 4.393, 22.711], [4.547, 8.003, 20.42], [5.929, 7.892, 24.096], [0.569, 4.385, 18.165], [5.93, 4.393, 24.103], [8.518, 2.644, 22.995], [8.874, 7.894, 18.889], [3.672, 6.127, 20.924], [2.152, 4.395, 22.712], [6.5, 7.617, 20.072], [3.788, 10.378, 14.702], [9.93, 7.894, 22.506], [7.402, 0.894, 22.708], [0.537, 9.682, 19.662], [2.962, 1.548, 16.611], [1.888, 2.723, 18.139], [0.677, 4.395, 24.101], [10.138, 7.965, 20.439], [3.266, 6.147, 22.996], [1.822, 6.148, 24.52], [9.934, 0.899, 22.511], [6.173, 9.506, 14.871], [4.68, 7.892, 22.512], [7.075, 2.641, 24.522], [4.267, 0.924, 20.256], [8.787, 9.595, 20.916], [8.751, 2.705, 20.789], [7.383, 9.421, 19.359], [6.088, 4.736, 19.28], [9.586, 8.112, 16.178], [7.098, 4.832, 14.057], [2.986, 2.977, 14.029], [0.677, 7.894, 24.093], [0.538, 6.329, 19.685], [2.149, 7.895, 22.701], [4.632, 9.643, 24.468], [8.516, 9.644, 22.988], [7.498, 6.183, 19.133], [4.25, 5.089, 14.591], [7.4, 7.894, 22.7], [1.824, 9.642, 24.518], [1.6, 10.045, 17.81], [9.881, 9.646, 24.463], [4.63, 6.148, 24.473], [1.065, 10.174, 15.835], [5.465, 3.372, 13.922], [3.362, 3.851, 18.664], [1.974, 1.173, 14.667], [10.573, 1.119, 17.918], [4.542, 8.499, 13.832], [9.007, 1.237, 15.438], [4.234, 7.123, 18.658], [8.255, 0.783, 19.163], [7.189, 2.711, 19.021], [3.554, 9.453, 17.292], [10.017, 1.832, 11.118], [5.691, 9.909, 20.222], [3.368, 2.64, 20.962], [5.399, 1.276, 18.364], [10.741, 6.036, 15.174], [10.762, 1.636, 13.584], [5.059, 0.394, 16.478], [10.706, 6.28, 17.372], [5.714, 1.422, 13.046], [5.685, 2.271, 15.73], [10.232, 8.155, 14.175], [7.497, 6.444, 17.18], [0.661, 2.721, 16.145], [8.305, 2.12, 12.926], [0.677, 2.636, 20.01], [8.098, 7.298, 14.267], [2.247, 5.169, 14.48], [8.72, 4.594, 18.972]]}, "run_times": ["melt and quench of 2 cells with the learned potential PET-MAD, 64 runs (172 atoms): 2,159 to 5,336 s each on 4 vCPUs (AMD EPYC, Intel Xeon).", "r²SCAN relaxation, 128 runs (172 atoms): 265 to 5,356 s each on 16 vCPUs (AMD EPYC, Intel Xeon).", "HSE06 single point, 4 runs (172 atoms): 489 to 1,378 s each on 16 vCPUs (AMD EPYC, Intel Xeon)."]}